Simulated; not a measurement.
{"title": "Electromigration barriers: the Rh vacancy on RhSi(110)", "crystal": {"formula": "RhSi", "structure": "B20", "space group": "P2_13 (198)", "r²SCAN conventional cell's edges in Å, and its angles": [4.683, 4.683, 4.683, 90.0, 90.0, 90.0]}, "face": "An ideal cut, bare and relaxed, with no search for a reconstruction or segregation. It has Si outermost. Of this plane's 6 ideal cuts it's the lowest in r²SCAN, at the exact composition. Those cuts are all between whole layers. A face with only part of its top layer wasn't among them, and can be lower.", "method": "Plane-wave PAW DFT, in a periodic slab of 92 atoms, 8.8 Å thick, with its lowest layers held, about 15 Å of vacuum and a dipole correction, at the perfect crystal's lattice at 0 K, with no spin–orbit coupling or zero-point energy. The learned potential PET-MAD proposed the starting structures, and gives none of the values. Structures and vibrations are r²SCAN's, without spin, with 0.25 eV of Gaussian smearing and k-points about 0.24 Å⁻¹ apart. Energies are single points on an interpolated mesh that is twice as fine, extrapolated from 0.15 eV of smearing to none, each with a search for lower electronic and magnetic states at 0.27 Å⁻¹. PBEsol and RPBE take those structures, scaled to their own volumes of the crystal. The smooth cutoff's middle is 450 eV in r²SCAN and 360 eV in the others.", "lab_check": "This method missed its lab check. The main method differed from 11 measured barriers of a metal's own adatom, on faces of Al, Cu, Ir, Rh and W, by 22% on average (9 too high), and gave no value for 1 more. Our limit for passing is 20%. Vacancies, formation energies and compounds' faces are unchecked.", "our_tests": "In r²SCAN, on pure metals, larger slabs moved 47 defects' easiest barriers on average by 5% of their mean size (0.29 eV at most, and 8 by over 10%), their formation energies by 10% (0.22 eV, and 22), and 39 activation energies by 4% (0.28 eV, and 7). Denser k-points moved barriers and activation energies by under 1% on average, and δD's prefactor by up to twofold. Compounds' faces weren't tested so. A search can miss a lower form or route. ", "about": "As this defect travels it carries 1 Rh atom the other way. A migration barrier is the highest saddle of the lowest route found on which the defect advances without end, over the lowest form that has the same atoms, which needn't lie on that route. How much it carries depends on its number too, so the activation energy adds its formation energy, with atoms taken from or given to the bulk. That is an effective energy at 300 °C, with the chemical potentials that the bulk's single defects set at the exact composition. δD is its number per area in equilibrium, with its vibrations' entropy, times its diffusion coefficient and an atom's volume, on a terrace with no steps or thermal expansion. Neither δD nor the activation energy is given where it forms for under 0.15 eV in this slab, since a face with so cheap a defect wouldn't stay as it was cut. Rates are from classical harmonic transition-state theory, with the forms in equilibrium with each other, and are poor for barriers under about 0.15 eV. All methods use r²SCAN's vibrations of all the free atoms, in which any mode under 0.7 THz counts as that, but for a saddle's unstable one. Diffusion is that of a walk on the listed hops. A hop with no prefactor of its own takes that of r²SCAN's limiting one, and a form with no vibrations of its own takes the entropy of r²SCAN's lowest. The walk's count of parallel paths can be threefold off. The temperatures stand for a working chip, an accelerated test and the hottest step in making its wiring, at zero pressure. The current's force isn't calculated here. Lengths are in Å, volumes in Å³, charges in e and moments in μB. Bader charges are rough, and are left out where the program found their basins unstable.", "search": {"about": "The potential tried hops of near atoms of either element into an empty site, and of two in a chain where one alone fell back. The defect had to stay within about 5 Å across, with at most three further misplaced atoms or empty sites, and no deeper than 1.6 Å. That width left out its displaced neighbours. A second search, from another seed, went on from the first. It sought no saddle over 7 eV. r²SCAN screened the likely hops by single points, and refined the lowest routes by climbing-image elastic bands.", "on the potential": {"forms": 88, "elastic bands": 460}, "in r²SCAN": {"single points": 35, "relaxations": 5, "elastic bands": 8}}, "effective formation energy of its lowest form, eV": {"PBEsol": 0.8}, "supercell": [[9.3657, -6.6226, 0.0], [9.3657, 6.6226, 0.0], [0.0, 0.0, 24.0]], "top layers of the clean face, in r²SCAN": {"Si": {"mean Bader charge": 0.57}, "Rh": {"mean Bader charge": -0.74}}, "forms, with energies over each method's lowest": [{"form": 1, "energy, eV": {"r²SCAN": 0.0, "PBEsol": 0.0, "RPBE": 0.0}, "in r²SCAN": {"parts": [{"part": "Rh vacancy", "site's depth under the top": 1.2, "neighbours": {"Si": "1 at 2.26, 1 at 2.28, 1 at 2.33, 1 at 2.48, 1 at 2.62", "Rh": "2 at 2.73, 1 at 2.77, 1 at 2.79"}, "neighbours in the perfect cell": {"Si": "1 at 2.37, 2 at 2.40, 1 at 2.44, 1 at 2.54", "Rh": "3 at 2.84, 1 at 2.88"}, "neighbours' mean Bader charges": {"Si": 0.76, "Rh": -0.93}}], "structure": {"elements, in order": "Si20Rh20Si24Rh27", "positions": [[10.1055, -4.3576, 6.5], [12.447, -0.6094, 8.1556], [13.3087, -3.3113, 8.765], [10.9673, -4.967, 9.2019], [10.1055, -1.0463, 9.8113], [5.4227, 2.265, 6.5], [17.1299, -0.6094, 8.1556], [8.6259, 3.3113, 8.765], [6.2845, 1.6556, 9.2019], [14.7884, -1.0463, 9.8113], [10.1055, 2.265, 6.5], [3.0813, -0.6094, 8.1556], [13.3087, 3.3113, 8.765], [10.9673, 1.6556, 9.2019], [10.1055, 5.5763, 9.8113], [14.7884, 2.265, 6.5], [7.7642, -0.6094, 8.1556], [8.6259, -3.3113, 8.765], [15.6502, 1.6556, 9.2019], [5.4227, -1.0463, 9.8113], [13.3339, -2.3007, 6.5], [3.056, 1.6556, 7.145], [0.7146, 0.0, 7.5106], [10.9925, -2.6663, 8.1556], [3.9682, 1.0106, 9.8113], [8.6511, 4.3219, 6.5], [7.7389, 1.6556, 7.145], [5.3975, 0.0, 7.5106], [6.3097, 3.9563, 8.1556], [8.6511, 1.0106, 9.8113], [3.9682, -2.3007, 6.5], [12.4217, 1.6556, 7.145], [10.0803, 0.0, 7.5106], [10.9925, 3.9563, 8.1556], [13.3339, 1.0106, 9.8113], [8.6511, -2.3007, 6.5], [7.7389, -4.967, 7.145], [14.7632, 0.0, 7.5106], [6.3097, -2.6663, 8.1556], [8.6511, -5.612, 9.8113], [12.418, -3.9501, 11.4414], [3.9257, 0.0221, 12.086], [10.9469, -1.6977, 12.5032], [10.085, -4.5431, 13.3458], [12.3288, -0.6086, 14.6583], [13.3295, -3.2375, 15.2297], [7.7582, 2.6894, 11.4773], [8.6161, 0.0245, 12.0656], [15.6108, -1.6573, 12.4744], [5.4359, 2.196, 13.2742], [16.9634, -0.6213, 14.5632], [8.6756, 3.4644, 15.2289], [12.4166, 2.6913, 11.4614], [13.2775, 0.0386, 12.0614], [10.9058, 5.0402, 12.5005], [10.1029, 2.2218, 13.2986], [3.0728, -0.5881, 14.7194], [13.331, 3.4396, 15.2368], [7.7462, -3.9425, 11.4291], [18.0337, 0.0317, 12.1638], [6.2914, -1.6793, 12.5065], [14.7878, 2.195, 13.3039], [7.6841, -0.5973, 14.6633], [8.6764, -3.2639, 15.2277], [12.4185, -1.6509, 10.4136], [10.0738, -3.2996, 10.7791], [1.6008, 0.6622, 11.5252], [13.304, -2.3804, 12.9928], [3.0498, 1.6, 13.8161], [11.0053, -2.6802, 14.691], [7.7309, 4.9676, 10.4249], [5.3892, 3.317, 10.8003], [6.3301, 0.6716, 11.4392], [8.655, 4.3544, 13.0117], [7.744, 1.6815, 13.8072], [5.3381, -0.0809, 14.0149], [6.3001, 3.9699, 14.6785], [3.0382, -1.6484, 10.4257], [10.0636, 3.3185, 10.8068], [11.0004, 0.6657, 11.4353], [3.9849, -2.3591, 12.995], [12.3911, 1.6663, 13.8102], [9.966, -0.0931, 14.005], [11.0343, 4.0889, 14.6445], [7.7348, -1.6486, 10.4216], [5.3858, -3.2962, 10.7892], [15.6953, 0.6851, 11.4493], [8.6382, -2.3993, 12.9978], [7.7667, -5.0422, 13.8271], [14.6153, -0.0854, 14.0006], [6.3418, -2.6596, 14.6991]]}}}, {"form": 2, "energy, eV": {"r²SCAN": 0.56, "PBEsol": 0.54, "RPBE": 0.49}, "in r²SCAN": {"parts": [{"part": "Rh vacancy", "site's depth under the top": 0.5}]}}, {"form": 3, "energy, eV": {"r²SCAN": 0.68, "PBEsol": 0.74, "RPBE": 0.59}, "in r²SCAN": {"parts": [{"part": "Rh vacancy", "site's depth under the top": 1.4}]}}, {"form": 4, "energy, eV": {"r²SCAN": 0.85, "PBEsol": 0.91, "RPBE": 0.74}, "in r²SCAN": {"parts": [{"part": "Rh vacancy", "site's depth under the top": 1.4}], "other atoms far off any site, with that distance": [["Si", 1.06], ["Rh", 0.61]]}}, {"form": 5, "energy, eV": {"r²SCAN": 1.28, "PBEsol": 1.42, "RPBE": 1.17}, "in r²SCAN": {"parts": [{"part": "Rh vacancy", "site's depth under the top": 1.2}], "other atoms far off any site, with that distance": [["Si", 1.39], ["Rh", 0.99], ["Si", 0.83], ["Si", 0.63]]}}], "hops, with energies likewise": [{"hop": 1, "from form": 3, "to form": 4, "moves": ["Si goes 1.98 Å, from Si's site to off the sites"], "saddle, eV": {"r²SCAN": 0.99, "PBEsol": 1.03, "RPBE": 0.91}}, {"hop": 2, "from form": 1, "to form": 5, "moves": ["Si goes 1.63 Å, from Si's site to Rh's site", "Rh goes 1.61 Å, from Rh's site to off the sites", "Si goes 1.32 Å, from Si's site to off the sites"], "saddle, eV": {"r²SCAN": 1.6, "PBEsol": 1.69, "RPBE": 1.45}}, {"hop": 3, "from form": 1, "to form": 2, "moves": ["Rh goes 2.71 Å, from Rh's site to Rh's site"], "saddle, eV": {"r²SCAN": 1.76, "PBEsol": 1.77, "RPBE": 1.57}}, {"hop": 4, "from form": 4, "to form": 5, "moves": ["Rh goes 2.09 Å, from Rh's site to off the sites", "Si goes 1.55 Å, from Si's site to off the sites"], "saddle, eV": {"r²SCAN": 1.96, "PBEsol": 2.04, "RPBE": 1.76}}, {"hop": 5, "from form": 3, "to form": 1, "moves": ["Rh goes 2.96 Å, from Rh's site to Rh's site", "Si swings aside and back"], "saddle, eV": {"r²SCAN": 2.15, "PBEsol": 2.27, "RPBE": 1.93}}, {"hop": 6, "from form": 2, "to form": 3, "moves": ["Rh goes 2.82 Å, from Rh's site to Rh's site", "Si swings aside and back", "Si goes 0.9 Å", "Si swings aside and back"], "saddle, eV": {"r²SCAN": 2.19, "PBEsol": 2.39, "RPBE": 1.95}, "r²SCAN Vineyard prefactor from form 1, THz": 140.0}, {"hop": 7, "from form": 1, "to form": 3, "moves": ["Rh goes 2.62 Å, from Rh's site to Rh's site"], "saddle, eV": {"r²SCAN": 2.24, "PBEsol": 2.37, "RPBE": 2.01}, "r²SCAN Vineyard prefactor from form 1, THz": 31.0}], "directions": {"along [001]": {"the hops in one period of r²SCAN's route, each in some orientation and sense": [7, 5], "limiting hop": {"r²SCAN": 7, "PBEsol": 7, "RPBE": 7}, "migration barrier, eV": {"r²SCAN": 2.24, "PBEsol": 2.37, "RPBE": 2.01, "spread": "0.36 eV, or 16% of their mean size"}, "activation energy, with its formation, eV": {"r²SCAN": 2.95, "PBEsol": 3.17, "RPBE": 2.66, "spread": "0.51 eV, or 17% of their mean size"}, "rates": {"r²SCAN unstable mode, i THz": 3.2, "r²SCAN Vineyard prefactor from form 1, in the fixed cell, THz": 31.0, "log10 of the passages over one such saddle each way, per second, over the number of defects in the lowest form": {"100 °C": {"r²SCAN": -16.7, "PBEsol": -18.5, "RPBE": -13.7, "spread": 4.8}, "300 °C": {"r²SCAN": -6.2, "PBEsol": -7.3, "RPBE": -4.2, "spread": 3.1}, "400 °C": {"r²SCAN": -3.3, "PBEsol": -4.2, "RPBE": -1.6, "spread": 2.6}}}, "log10 of the defect's own diffusion coefficient at 300 °C, in cm²/s": {"r²SCAN": -20.9, "PBEsol": -22.0, "RPBE": -18.9}, "log10 of δD, in cm³/s": {"100 °C": {"r²SCAN": -49.0, "PBEsol": -52.0, "RPBE": -45.1, "spread": 6.9}, "300 °C": {"r²SCAN": -35.1, "PBEsol": -37.1, "RPBE": -32.6, "spread": 4.5}, "400 °C": {"r²SCAN": -31.3, "PBEsol": -33.0, "RPBE": -29.1, "spread": 3.9}}, "limiting saddle, in r²SCAN": {"moving atoms": [{"element": "Rh", "off the straight line": 0.92, "neighbours": {"Si": "1 at 2.24, 1 at 2.31, 1 at 2.37, 1 at 2.63"}, "Bader charge": -0.89}], "structure": {"elements, in order": "Si20Rh20Si24Rh27", "positions": [[10.1055, -4.3576, 6.5], [12.447, -0.6094, 8.1556], [13.3087, -3.3113, 8.765], [10.9673, -4.967, 9.2019], [10.1055, -1.0463, 9.8113], [5.4227, 2.265, 6.5], [17.1299, -0.6094, 8.1556], [8.6259, 3.3113, 8.765], [6.2845, 1.6556, 9.2019], [14.7884, -1.0463, 9.8113], [10.1055, 2.265, 6.5], [3.0813, -0.6094, 8.1556], [13.3087, 3.3113, 8.765], [10.9673, 1.6556, 9.2019], [10.1055, 5.5763, 9.8113], [14.7884, 2.265, 6.5], [7.7642, -0.6094, 8.1556], [8.6259, -3.3113, 8.765], [15.6502, 1.6556, 9.2019], [5.4227, -1.0463, 9.8113], [13.3339, -2.3007, 6.5], [3.056, 1.6556, 7.145], [0.7146, 0.0, 7.5106], [10.9925, -2.6663, 8.1556], [3.9682, 1.0106, 9.8113], [8.6511, 4.3219, 6.5], [7.7389, 1.6556, 7.145], [5.3975, 0.0, 7.5106], [6.3097, 3.9563, 8.1556], [8.6511, 1.0106, 9.8113], [3.9682, -2.3007, 6.5], [12.4217, 1.6556, 7.145], [10.0803, 0.0, 7.5106], [10.9925, 3.9563, 8.1556], [13.3339, 1.0106, 9.8113], [8.6511, -2.3007, 6.5], [7.7389, -4.967, 7.145], [14.7632, 0.0, 7.5106], [6.3097, -2.6663, 8.1556], [8.6511, -5.612, 9.8113], [12.4621, -3.9681, 11.4299], [3.9353, -0.0086, 12.0796], [10.9483, -1.6683, 12.5132], [10.2855, -4.3355, 13.0264], [12.2783, -0.6516, 14.6608], [13.3124, -3.2264, 15.2367], [7.7566, 2.7046, 11.4886], [8.5919, 0.0275, 12.0706], [15.623, -1.6308, 12.4854], [5.4136, 2.207, 13.302], [16.8798, -0.4942, 14.5696], [8.6596, 3.4749, 15.2057], [12.4217, 2.6747, 11.4677], [13.2695, 0.0338, 12.0528], [10.9112, 5.0156, 12.4929], [10.0805, 2.2332, 13.2899], [3.0755, -0.6094, 14.7112], [13.2956, 3.383, 15.2592], [7.7246, -3.8895, 11.3774], [18.0503, 0.1337, 12.2994], [6.2804, -1.7037, 12.5155], [14.8306, 2.1602, 13.3934], [7.6564, -0.598, 14.6522], [8.5809, -3.1067, 15.3122], [12.4217, -1.655, 10.4121], [10.1012, -3.3004, 10.8031], [1.6325, 0.6181, 11.4732], [13.2942, -2.3823, 12.983], [3.0648, 1.5909, 13.8083], [10.942, -2.7115, 14.6979], [7.7214, 4.9772, 10.4224], [5.3999, 3.323, 10.8021], [6.3273, 0.6742, 11.4391], [8.6339, 4.4074, 13.0123], [7.7281, 1.7017, 13.8035], [5.3361, -0.0836, 14.0029], [6.2908, 4.001, 14.679], [3.0477, -1.6622, 10.4249], [10.0548, 3.3171, 10.8258], [10.9826, 0.6598, 11.4326], [3.9884, -2.4, 13.0114], [12.3616, 1.6386, 13.8047], [9.9403, -0.0916, 14.0092], [11.0253, 4.0746, 14.6405], [7.7394, -1.6403, 10.4105], [5.3774, -3.2873, 10.7708], [15.7629, 0.7452, 11.5357], [8.5987, -2.4077, 13.0053], [9.0018, -5.2695, 14.6033], [14.576, -0.0901, 14.002], [6.287, -2.6805, 14.7302]]}}}, "across [001]": {"the hops in one period of r²SCAN's route, each in some orientation and sense": [6, 5, 3], "limiting hop": {"r²SCAN": 6, "PBEsol": 6, "RPBE": 6}, "migration barrier, eV": {"r²SCAN": 2.19, "PBEsol": 2.39, "RPBE": 1.95, "spread": "0.44 eV, or 20% of their mean size"}, "activation energy, with its formation, eV": {"r²SCAN": 2.9, "PBEsol": 3.19, "RPBE": 2.6, "spread": "0.59 eV, or 20% of their mean size"}, "rates": {"r²SCAN unstable mode, i THz": 2.5, "r²SCAN Vineyard prefactor from form 1, in the fixed cell, THz": 140.0, "log10 of the passages over one such saddle each way, per second, over the number of defects in the lowest form": {"100 °C": {"r²SCAN": -15.5, "PBEsol": -18.1, "RPBE": -12.2, "spread": 5.9}, "300 °C": {"r²SCAN": -5.1, "PBEsol": -6.9, "RPBE": -3.0, "spread": 3.9}, "400 °C": {"r²SCAN": -2.3, "PBEsol": -3.7, "RPBE": -0.5, "spread": 3.2}}}, "log10 of the defect's own diffusion coefficient at 300 °C, in cm²/s": {"r²SCAN": -19.5, "PBEsol": -21.2, "RPBE": -17.4}, "log10 of δD, in cm³/s": {"100 °C": {"r²SCAN": -47.5, "PBEsol": -51.4, "RPBE": -43.4, "spread": 8.0}, "300 °C": {"r²SCAN": -33.8, "PBEsol": -36.3, "RPBE": -31.1, "spread": 5.2}, "400 °C": {"r²SCAN": -30.0, "PBEsol": -32.1, "RPBE": -27.7, "spread": 4.4}}, "limiting saddle, in r²SCAN": {"moving atoms": [{"element": "Rh", "off the straight line": 0.67, "neighbours": {"Si": "2 at 2.29, 1 at 2.45, 1 at 2.72"}, "Bader charge": -0.9}, {"element": "Si", "off the straight line": 0.8, "neighbours": {"Rh": "1 at 2.30, 1 at 2.34, 1 at 2.38, 1 at 2.43", "Si": "2 at 2.59"}, "Bader charge": 1.03}, {"element": "Si", "off the straight line": 0.14, "neighbours": {"Si": "1 at 2.39", "Rh": "2 at 2.43, 1 at 2.72, 1 at 2.96"}, "Bader charge": 0.38}, {"element": "Si", "off the straight line": 0.26, "neighbours": {"Rh": "1 at 2.39, 2 at 2.44, 1 at 2.65", "Si": "1 at 2.65"}, "Bader charge": 0.63}], "structure": {"elements, in order": "Si20Rh20Si24Rh27", "positions": [[10.1055, -4.3576, 6.5], [12.447, -0.6094, 8.1556], [13.3087, -3.3113, 8.765], [10.9673, -4.967, 9.2019], [10.1055, -1.0463, 9.8113], [5.4227, 2.265, 6.5], [17.1299, -0.6094, 8.1556], [8.6259, 3.3113, 8.765], [6.2845, 1.6556, 9.2019], [14.7884, -1.0463, 9.8113], [10.1055, 2.265, 6.5], [3.0813, -0.6094, 8.1556], [13.3087, 3.3113, 8.765], [10.9673, 1.6556, 9.2019], [10.1055, 5.5763, 9.8113], [14.7884, 2.265, 6.5], [7.7642, -0.6094, 8.1556], [8.6259, -3.3113, 8.765], [15.6502, 1.6556, 9.2019], [5.4227, -1.0463, 9.8113], [13.3339, -2.3007, 6.5], [3.056, 1.6556, 7.145], [0.7146, 0.0, 7.5106], [10.9925, -2.6663, 8.1556], [3.9682, 1.0106, 9.8113], [8.6511, 4.3219, 6.5], [7.7389, 1.6556, 7.145], [5.3975, 0.0, 7.5106], [6.3097, 3.9563, 8.1556], [8.6511, 1.0106, 9.8113], [3.9682, -2.3007, 6.5], [12.4217, 1.6556, 7.145], [10.0803, 0.0, 7.5106], [10.9925, 3.9563, 8.1556], [13.3339, 1.0106, 9.8113], [8.6511, -2.3007, 6.5], [7.7389, -4.967, 7.145], [14.7632, 0.0, 7.5106], [6.3097, -2.6663, 8.1556], [8.6511, -5.612, 9.8113], [12.3982, -3.8737, 11.3994], [3.9275, -0.0047, 12.0324], [10.9835, -2.0981, 13.3809], [10.0164, -4.4784, 13.0642], [12.2908, -0.4078, 14.8431], [13.4533, -2.3892, 15.5119], [7.7518, 2.6894, 11.476], [8.6485, -0.0039, 12.0635], [15.6266, -1.6701, 12.4774], [5.4412, 2.2313, 13.2917], [17.072, -0.5983, 14.6821], [8.6832, 3.4153, 15.2485], [12.426, 2.6879, 11.4505], [13.2082, 0.0041, 12.0741], [10.9753, 4.9943, 12.5221], [10.1068, 2.2285, 13.2716], [2.9281, -0.4834, 14.6428], [13.3578, 3.4613, 15.2526], [7.7241, -3.9312, 11.4393], [17.9613, 0.0088, 12.0585], [6.2413, -1.6251, 12.5131], [14.7604, 2.2013, 13.2823], [7.6779, -0.5784, 14.635], [8.8033, -3.48, 15.1943], [12.4116, -1.6306, 10.4445], [10.0674, -3.3023, 10.8036], [1.6929, 0.6897, 11.4547], [13.3128, -2.5168, 13.095], [1.8448, 2.816, 14.8989], [0.6418, -0.0067, 14.0309], [7.7377, 4.9613, 10.4129], [5.3802, 3.3337, 10.8092], [6.3467, 0.6753, 11.4525], [8.669, 4.3029, 13.0033], [7.7299, 1.6698, 13.825], [5.1708, 0.0202, 13.9816], [6.3737, 4.0756, 14.697], [3.0471, -1.6556, 10.4112], [10.0668, 3.3378, 10.7996], [11.0022, 0.7296, 11.4214], [3.951, -2.3489, 13.0038], [12.3921, 1.7208, 13.8464], [10.007, -0.0723, 14.0247], [11.0123, 4.0273, 14.7112], [7.7214, -1.6581, 10.4148], [5.3802, -3.3036, 10.8024], [15.6642, 0.6586, 11.4304], [8.593, -2.3424, 13.0429], [7.6688, -5.016, 13.762], [14.565, -0.1131, 13.9788], [6.3461, -2.6091, 14.6952]]}}}}, "for reference, copper's vacancy on (111), calculated alike": {"migration barrier, eV": {"r²SCAN": 0.74, "PBEsol": 0.75, "RPBE": 0.63}, "activation energy, with its formation, eV": {"r²SCAN": 1.61, "PBEsol": 1.68, "RPBE": 1.35}}, "run_times": ["r²SCAN relaxation of the crystal, and its stresses in each functional, in the DFT code (8 atoms): 77 s on 16 vCPUs (AMD EPYC).", "r²SCAN relaxation of the clean face in the DFT code (23 atoms): 25 s on 16 vCPUs (AMD EPYC).", "r²SCAN relaxation, 9 runs (91 to 92 atoms): 10 to 17 s each on one H100.", "r²SCAN single point, with a search for lower electronic states, in the DFT code, 13 runs (91 to 92 atoms): 23 to 37 s each on one H100.", "PBEsol single point, with a search for lower electronic states, in the DFT code, 13 runs (91 to 92 atoms): 14 to 27 s each on one H100.", "RPBE single point, with a search for lower electronic states, in the DFT code, 13 runs (91 to 92 atoms): 15 to 29 s each on one H100.", "r²SCAN vibrations in the DFT code (92 atoms): 122 s on one H100.", "search for forms and paths on a learned potential (91 atoms): 5,256 s on 16 vCPUs (AMD EPYC).", "r²SCAN single points on proposed structures in the DFT code, 7 runs (91 atoms): 15 to 26 s each on one H100.", "r²SCAN climbing-image elastic band in the DFT code, 13 runs (91 atoms): 24 to 62 s each on one H100.", "r²SCAN vibrations, for some of the atoms, in the DFT code, 12 runs (91 atoms): 112 to 131 s each on one H100.", "search for forms and paths on a learned potential (91 atoms): 2,121 s on 32 vCPUs (AMD EPYC)."]}